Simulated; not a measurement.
{"formula": "NaCa2IO6", "space_group": "P2_1/c", "property": "Seebeck coefficient against doping and temperature", "of": {"carriers": "holes"}, "method": {"name": "Boltzmann equation at a constant relaxation time, on HSE06's bands with spin–orbit coupling, as our own script fitted them to its levels and r²SCAN's", "program": "The DFT code and BoltzTraP2 26.3.1", "known_error": "In our only tests with gaps over 1 eV in r²SCAN, on three oxides and TiCoSb, whose gaps reach 2.2 eV, it fell short of all 14 measured coefficients, typically by a third."}, "notes": ["BoltzTraP2 interpolated the bands from 138 k-points that symmetry leaves distinct, and misses further points near the edges by about 1 meV.", "Each mass is that of one parabolic band with as many holes and the same conductivity or Seebeck coefficient.", "The values without an axis are for grains of all orientations side by side. In so low a symmetry the axes are the conductivity's principal ones, which are found anew at each doping and temperature.", "While one sign of carrier conducts, the coefficient depends on how the relaxation time changes with energy, and not on its length. The second set of values has scattering in proportion to the density of states, which in doped crystals missed measurements by more, nearly always falling short, and sometimes had the wrong sign.", "Doping only moves the Fermi level in the static crystal's bands, which is crude at 10²¹ per cm³. Phonon drag and polarons are left out, and whether the crystal can be so doped or so heated isn't calculated.", "The remaining notes are on the crystal's structure and ground state.", "The gap in r²SCAN is typically 20 to 30% too narrow, by our tests."], "caution": "Some of these results are doubtful; see the notes after them.", "values": {"net_doping_per_cm3": [1e+18, 1e+19, 1e+20, 1e+21], "seebeck_coefficient_microvolt_per_K": {"300 K": [833, 634, 436, 235], "600 K": [850, 652, 453, 251], "900 K": [871, 673, 475, 274]}, "seebeck_coefficient_with_scattering_by_density_of_states_microvolt_per_K": {"300 K": [829, 631, 433, 240], "600 K": [878, 680, 482, 283], "900 K": [907, 709, 511, 312]}, "seebeck_coefficient_by_axis_microvolt_per_K": {"best conducting": {"300 K": [820, 622, 423, 252], "600 K": [857, 658, 459, 257], "900 K": [871, 672, 474, 273]}, "second": {"300 K": [852, 654, 455, 223], "600 K": [845, 646, 448, 246], "900 K": [875, 677, 478, 280]}, "third": {"300 K": [825, 626, 428, 227], "600 K": [848, 649, 451, 249], "900 K": [868, 670, 471, 270]}}, "conductivity_over_relaxation_time_1e18_per_ohm_m_s": {"300 K": [0.0016, 0.016, 0.16, 1.5], "600 K": [0.001, 0.01, 0.1, 0.98], "900 K": [0.00077, 0.0077, 0.077, 0.74]}, "conductivity_over_relaxation_time_by_axis_1e18_per_ohm_m_s": {"best conducting": {"300 K": [0.0017, 0.017, 0.17, 1.7], "600 K": [0.0012, 0.012, 0.12, 1.2], "900 K": [0.00091, 0.0091, 0.091, 0.88]}, "second": {"300 K": [0.0017, 0.017, 0.17, 1.6], "600 K": [0.001, 0.01, 0.1, 0.97], "900 K": [0.00076, 0.0076, 0.076, 0.73]}, "third": {"300 K": [0.0014, 0.014, 0.14, 1.3], "600 K": [0.00086, 0.0086, 0.085, 0.81], "900 K": [0.00063, 0.0063, 0.063, 0.6]}}, "fermi_level_below_the_valence_band_top_eV": {"300 K": [-0.2, -0.15, -0.09, -0.02], "600 K": [-0.45, -0.33, -0.21, -0.09], "900 K": [-0.7, -0.52, -0.34, -0.16]}, "conductivity_mass_in_electron_masses": {"300 K": [17, 17, 18, 18], "600 K": [27, 27, 28, 29], "900 K": [37, 37, 37, 38]}, "seebeck_mass_in_electron_masses": {"300 K": [14, 14, 14, 13], "600 K": [7.9, 7.9, 7.9, 7.4], "900 K": [6.2, 6.2, 6.2, 6.0]}, "highest_power_factor_over_relaxation_time_1e10_W_per_m_K2_s": {"300 K": 8.5, "600 K": 6.2, "900 K": 5.6}, "doping_at_that_power_factor_per_cm3": {"300 K": 1e+21, "600 K": 1e+21, "900 K": 1e+21}, "seebeck_coefficient_at_that_power_factor_microvolt_per_K": {"300 K": 235, "600 K": 251, "900 K": 274}, "gap_of_these_bands_eV": 4.9}, "structure": {"cell": {"a": 5.517, "b": 5.797, "c": 9.566, "beta": 124.07}, "sites": [["Na", "2a", 0, 0, 0], ["Ca", "4e", 0.2246, 0.0593, 0.7436], ["I", "2d", 0.5, 0, 0.5], ["O", "4e", 0.1769, 0.1749, 0.4543], ["O", "4e", 0.2636, 0.7333, 0.4276], ["O", "4e", 0.3933, 0.0565, 0.2789]], "relaxed_in": "r²SCAN", "starting_structure": "a calculated one from the Materials Project"}, "ground_state": {"method": "r²SCAN", "program": "dft", "energy_above_hull_meV_per_atom": 0, "magnetic_order": "none"}, "notes_on_the_results": {"notes": ["The holes are so heavy that they may hop rather than move in bands, which the calculation assumes.", "The bands are r²SCAN's, corrected by a fit to HSE06's own levels at 38 k-points. Near the edges the fit misses a point that is left out of it by about 2 meV, on average.", "The bands have a gap of 4.90 eV, against a gap of 3.72 eV in r²SCAN with spin–orbit coupling.", "Within 0.3 eV of their top, the valence bands have maxima at the zone-boundary point k = (0.5, 0, 0) (one valley, shared by 2 bands), at the zone-boundary point k = (0.5, 0, 0) (one valley, 0.17 eV lower), at the zone-boundary point k = (0.5, 0, −0.5) (one valley, 0.24 eV lower) and at a point near k = (0.47, 0.07, −0.22) (2 valleys, 0.28 eV lower). Here k is in the reciprocal axes of the conventional cell. Valleys with a barrier of under 15 meV between them count as one.", "The highest power factor is sought among the dopings of 10¹⁷ to 10²¹ per cm³ that give the coefficient the carriers' own sign, and leave the Fermi level within 0.5 eV of the gap. At 300, 600 and 900 K it is still rising at one of those limits."]}, "run_times": {"this_property": ["r²SCAN+SOC single point with band energies, 5 runs (20 atoms, 36 k-points): from 13 s (bands at 8 k-points) to 53 s (bands at 95 k-points) on 16 vCPUs (AMD EPYC), summing to 2.3 min.", "Gaussian-process model of a hybrid's correction to the bands, 3 runs: 1 to 2 s each on 4 vCPUs (AMD EPYC), summing to 4 s.", "HSE06+SOC single point with band energies, 3 runs (20 atoms, 18 k-points, light settings): from 1.7 min to 1.9 min (both of those: bands at 9 k-points) on 16 vCPUs (AMD EPYC), summing to 5.4 min.", "BoltzTraP2, band interpolation and Boltzmann transport (20 atoms, 15 bands, 138 irreducible k-points): 6 s on 4 vCPUs (AMD EPYC).", "BoltzTraP2, band interpolation and search for valleys (20 atoms, 15 bands, 138 irreducible k-points): 2 s on 4 vCPUs (AMD EPYC).", "Together these used 2.1 vCPU-hours."]}}